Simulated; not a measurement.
{"formula": "LiB3O5", "space_group": "Pna2_1", "property": "dielectric response", "method": {"name": "r²SCAN perturbation theory, at 0 K", "program": "dft", "known_error": "In our tests against measurements, in r²SCAN, electronic permittivities of main-group and closed-shell compounds were typically 4% too high (65 crystals), and static ones under 20 were 4% off (85, mostly measured at room temperature)."}, "notes": ["The indices and the reflectance, at normal incidence, hold well below the gap and above the vibrations, and the polarisability is by Clausius and Mossotti's relation. A single permittivity is a mean over directions, and the single index and the reflectance follow from the mean electronic permittivity. The principal indices are listed lowest first, and the birefringence is their spread.", "Tensors have x along a and y in the plane of a and b, and a Born tensor is that of the atom at its site's listed position, with a row for each direction of the field. An element's sites are numbered in the structure's order.", "The listed frequencies are harmonic, at Γ and transverse, with each degenerate set given once. Stability away from Γ wasn't calculated.", "The static permittivity is for a cell that keeps its shape, so it leaves out any part from a piezoelectric strain.", "The remaining notes are on the crystal's structure and ground state.", "The gap in r²SCAN is typically 20 to 30% too narrow, by our tests."], "values": {"static_permittivity": 5.55, "electronic_permittivity": 2.56, "ionic_permittivity": 2.99, "refractive_index": 1.6, "principal_refractive_indices": [1.576, 1.607, 1.62], "birefringence": 0.044, "reflectance_below_the_gap": 0.053, "electronic_polarisability_Å3_per_formula_unit": 6.53, "static_permittivity_tensor": [[5.41, 0, 0], [0, 5.08, 0], [0, 0, 6.17]], "electronic_permittivity_tensor": [[2.48, 0, 0], [0, 2.62, 0], [0, 0, 2.58]], "born_charges_e": [{"site": "Li", "mean": 1.14, "tensor": [[1.14, -0.08, 0.04], [-0.01, 1.24, 0.02], [-0.01, 0, 1.04]]}, {"site": "B1", "mean": 2.09, "tensor": [[2.0, -0.25, -0.82], [-0.19, 2.18, -0.37], [-0.91, -0.25, 2.09]]}, {"site": "B2", "mean": 2.11, "tensor": [[1.55, -0.19, -0.68], [-0.32, 2.37, -0.63], [-0.51, -0.5, 2.41]]}, {"site": "B3", "mean": 2.5, "tensor": [[2.5, 0.01, 0.27], [-0.41, 2.51, -0.26], [0.36, 0.08, 2.49]]}, {"site": "O1", "mean": -1.53, "tensor": [[-1.23, -0.08, 0.71], [-0.1, -1.47, 0.39], [0.75, 0.3, -1.88]]}, {"site": "O2", "mean": -1.51, "tensor": [[-1.49, 0.44, 0.42], [0.55, -1.68, -0.12], [0.44, -0.14, -1.37]]}, {"site": "O3", "mean": -1.6, "tensor": [[-1.7, -0.08, -0.71], [-0.09, -1.45, -0.16], [-0.79, -0.18, -1.66]]}, {"site": "O4", "mean": -1.66, "tensor": [[-1.55, -0.36, 0.53], [-0.4, -1.64, 0.78], [0.4, 0.63, -1.8]]}, {"site": "O5", "mean": -1.54, "tensor": [[-1.22, 0.11, 0.26], [0.23, -2.07, 0.49], [0.14, 0.41, -1.31]]}], "infrared_active_frequencies_cm-1": [114, 141, 156, 168, 178, 180, 186, 192, 220, 225, 236, 243, 245, 271, 275, 321, 325, 335, 341, 346, 366, 394, 395, 401, 428, 443, 445, 447, 453, 466, 476, 488, 508, 537, 553, 554, 576, 607, 615, 646, 668, 670, 674, 682, 704, 731, 740, 764, 768, 781, 782, 856, 858, 884, 887, 914, 951, 955, 965, 978, 1004, 1024, 1064, 1090, 1094, 1095, 1253, 1270, 1271, 1353, 1355, 1364, 1368, 1385, 1397, 1420, 1497, 1512], "permittivity_that_each_adds": [0.0, 0.03, 0.01, 0.03, 0.02, 0.01, 0.0, 0.17, 0.32, 0.0, 0.04, 0.07, 0.02, 0.03, 0.33, 0.06, 0.01, 0.01, 0.03, 0.04, 0.05, 0.04, 0.03, 0.01, 0.0, 0.0, 0.03, 0.01, 0.18, 0.02, 0.01, 0.01, 0.01, 0.02, 0.0, 0.0, 0.03, 0.0, 0.0, 0.03, 0.01, 0.03, 0.0, 0.02, 0.0, 0.04, 0.0, 0.0, 0.0, 0.0, 0.03, 0.07, 0.0, 0.07, 0.09, 0.09, 0.14, 0.08, 0.12, 0.01, 0.02, 0.01, 0.0, 0.03, 0.03, 0.04, 0.13, 0.04, 0.04, 0.0, 0.02, 0.0, 0.02, 0.04, 0.01, 0.0, 0.04, 0.03], "other_optical_frequencies_cm-1": [120, 182, 193, 219, 260, 301, 327, 351, 404, 426, 444, 506, 557, 599, 640, 679, 701, 765, 808, 951, 975, 1074, 1135, 1282, 1335, 1410, 1508], "highest_polar_longitudinal_frequency_cm-1": 1568}, "measured": ["Measured: refractive index 1.6 (single crystal).", "Measured: refractive index 1.6053 (single crystal, at 1079 nm, biaxial crystal).", "Measured: size of the birefringence 0.046 (orthorhombic, single crystal, at 532 nm).", "Measured: size of the birefringence 0.04 (single crystal).", "Measured: size of the birefringence 0.043 (single crystal, at 532 nm).", "Measured: static permittivity 10 (single crystal, along x, 298 K, at 1 kHz, approximate, loss 0.1).", "Measured: static permittivity 7 (single crystal, along y, 298 K, at 1 kHz, approximate, loss 0.05)."], "structure": {"cell": {"a": 8.383, "b": 7.346, "c": 5.188}, "sites": [["Li", "4a", 0.0826, 0.0685, 0], ["B", "4a", 0.0093, 0.6647, 0.1368], ["B", "4a", 0.1575, 0.7486, 0.7591], ["B", "4a", 0.195, 0.4422, 0.9407], ["O", "4a", 0.0589, 0.7986, 0.963], ["O", "4a", 0.0854, 0.5033, 0.1412], ["O", "4a", 0.1164, 0.2941, 0.7934], ["O", "4a", 0.1601, 0.8733, 0.5637], ["O", "4a", 0.2405, 0.5901, 0.7596]], "relaxed_in": "r²SCAN", "starting_structure": "a measured one from the Crystallography Open Database"}, "ground_state": {"method": "r²SCAN", "program": "dft", "energy_above_hull_meV_per_atom": 0, "magnetic_order": "none"}, "notes_on_the_results": {"notes": ["Of the 2.99 that the ions add to the mean permittivity, 0.33 comes from the vibration at 275 cm⁻¹ (kinetic energy 58% Li and 37% O) and 0.32 from that at 220 cm⁻¹ (52% Li and 38% O). The lowest vibration that adds 0.1 or more is at 192 cm⁻¹ (60% O, 30% Li and 10% B), and adds 0.17. The polar vibrations' mean frequency, weighted by what each adds and taken over inverse squares, is 352 cm⁻¹. That leaves out those under 192 cm⁻¹, which together add only 0.09.", "The lowest optical vibration's kinetic energy is 76% O and 22% B, and the highest one's 68% B and 32% O."]}, "run_times": {"this_property": ["r²SCAN DFPT Γ-point phonons, permittivity and Born charges with their ground state (36 atoms, 45 k-points, further k-points of its own for the field's response): 68 s on 16 vCPUs (AMD EPYC)."]}}